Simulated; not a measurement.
{"formula": "NaTlO2", "space_group": "R-3m", "property": "Seebeck coefficient against doping and temperature", "of": {"carriers": "electrons"}, "method": {"name": "Boltzmann equation at a constant relaxation time, on HSE06's bands with spin–orbit coupling, as our own script fitted them to its levels and r²SCAN's", "program": "The DFT code and BoltzTraP2 26.3.1", "known_error": "In our only tests with gaps over 1 eV in r²SCAN, on three oxides and TiCoSb, whose gaps reach 2.2 eV, it fell short of all 14 measured coefficients, typically by a third."}, "notes": ["BoltzTraP2 interpolated the bands from 264 k-points that symmetry leaves distinct, and misses further points near the edges by about 1 meV.", "Each mass is that of one parabolic band with as many electrons and the same conductivity or Seebeck coefficient.", "The values without an axis are for grains of all orientations side by side.", "While one sign of carrier conducts, the coefficient depends on how the relaxation time changes with energy, and not on its length. The second set of values has scattering in proportion to the density of states, which in doped crystals missed measurements by more, nearly always falling short, and sometimes had the wrong sign.", "The highest power factor is sought among the dopings of 10¹⁷ to 10²¹ per cm³ that give the coefficient the carriers' own sign, and leave the Fermi level within 0.5 eV of the gap.", "Doping only moves the Fermi level in the static crystal's bands, which is crude at 10²¹ per cm³. Phonon drag and polarons are left out, and whether the crystal can be so doped or so heated isn't calculated."], "caution": "Some of these results are doubtful; see the notes after them.", "structure": {"cell": {"a": 3.366, "c": 16.42}, "sites": [["Na", "3a", 0, 0, 0], ["Tl", "3b", 0, 0, 0.5], ["O", "6c", 0, 0, 0.242]], "relaxed_in": "r²SCAN", "starting_structure": "a calculated one from the Materials Project"}, "values": {"net_doping_per_cm3": [1e+18, 1e+19, 1e+20, 1e+21], "seebeck_coefficient_microvolt_per_K": {"300 K": [-328, -147, -40, null], "600 K": [-418, -226, -78, null], "900 K": [-472, -278, -111, null]}, "seebeck_coefficient_with_scattering_by_density_of_states_microvolt_per_K": {"300 K": [-278, -109, -22, null], "600 K": [-367, -179, -45, null], "900 K": [-419, -226, -69, null]}, "seebeck_coefficient_by_axis_microvolt_per_K": {"a": {"300 K": [-328, -148, -41, null], "600 K": [-419, -227, -79, null], "900 K": [-473, -279, -112, null]}, "c": {"300 K": [-327, -146, -39, null], "600 K": [-416, -225, -76, null], "900 K": [-470, -276, -109, null]}}, "conductivity_over_relaxation_time_1e18_per_ohm_m_s": {"300 K": [0.1, 0.99, 8.8, null], "600 K": [0.096, 0.95, 8.7, null], "900 K": [0.093, 0.92, 8.5, null]}, "conductivity_over_relaxation_time_by_axis_1e18_per_ohm_m_s": {"a": {"300 K": [0.1, 1.0, 9.3, null], "600 K": [0.1, 1.0, 9.2, null], "900 K": [0.098, 0.97, 9.0, null]}, "c": {"300 K": [0.091, 0.89, 7.8, null], "600 K": [0.087, 0.85, 7.6, null], "900 K": [0.083, 0.82, 7.4, null]}}, "fermi_level_above_the_conduction_band_bottom_eV": {"300 K": [-0.03, 0.05, 0.27, null], "600 K": [-0.12, 0.01, 0.26, null], "900 K": [-0.23, -0.04, 0.24, null]}, "conductivity_mass_in_electron_masses": {"300 K": [0.28, 0.29, 0.32, null], "600 K": [0.29, 0.3, 0.33, null], "900 K": [0.3, 0.31, 0.33, null]}, "seebeck_mass_in_electron_masses": {"300 K": [0.27, 0.28, 0.29, null], "600 K": [0.28, 0.28, 0.29, null], "900 K": [0.28, 0.28, 0.29, null]}, "highest_power_factor_over_relaxation_time_1e10_W_per_m_K2_s": {"300 K": 2.2, "600 K": 5.9, "900 K": 11}, "doping_at_that_power_factor_per_cm3": {"300 K": 1e+19, "600 K": 4e+19, "900 K": 7e+19}, "seebeck_coefficient_at_that_power_factor_microvolt_per_K": {"300 K": -134, "600 K": -134, "900 K": -134}, "gap_of_these_bands_eV": 1.8}, "ground_state": {"method": "r²SCAN", "program": "dft", "energy_above_hull_meV_per_atom": 0, "magnetic_order": "none"}, "notes_on_the_results": {"notes": ["The bands are r²SCAN's, corrected by a fit to HSE06's own levels at 64 k-points. Near the edges the fit misses a point that is left out of it by about 2 meV, on average.", "The bands have a gap of 1.80 eV, against a gap of 1.00 eV in r²SCAN with spin–orbit coupling.", "Within 0.3 eV of their bottom, the conduction bands have minima at Γ (one valley).", "A null Seebeck coefficient at one doping is where the Fermi level would lie over 0.5 eV beyond the gap, which wasn't calculated.", "The remaining notes are on the crystal's structure and ground state.", "At its size, the gap in r²SCAN is typically 20 to 40% too narrow, by our tests, and can be under half the real one."]}, "run_times": {"this_property": ["r²SCAN+SOC single point with band energies, 6 runs (4 atoms, 196 k-points): from 5 s (bands at 22 k-points) to 23 s (bands at 98 k-points) on 4 vCPUs (Intel Xeon), summing to 65 s.", "Gaussian-process model of a hybrid's correction to the bands, 3 runs: 2 s each on 4 vCPUs (AMD EPYC), summing to 6 s.", "HSE06+SOC single point with band energies, 2 runs (4 atoms, 108 k-points, light settings): 47 s (bands at 20 k-points) and 66 s (bands at 28 k-points) on 16 vCPUs (Intel Xeon).", "BoltzTraP2, band interpolation and Boltzmann transport (4 atoms, 6 bands, 264 irreducible k-points): 12 s on 4 vCPUs (AMD EPYC).", "BoltzTraP2, band interpolation and search for valleys (4 atoms, 6 bands, 264 irreducible k-points): 8 s on 4 vCPUs (AMD EPYC).", "Together these used 36 vCPU-minutes."]}}